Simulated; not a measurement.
{"defect": "a vacancy of Si", "place": "3.2 Å into the 4H-SiC from interface 1, the Si face, (0001), of 4H-SiC under SiO₂", "stack": "SiO₂ on the polar faces of 4H-SiC (model 3)", "series": ["the Si vacancy in a stack of SiO₂ on the polar faces of 4H-SiC (model 3), by its depth at interface 1, the Si face, (0001), of 4H-SiC under SiO₂"], "model": "The clean cell has 280 atoms and is 11.1 × 11.1 Å in the plane. It repeats 15 Å of 4H-SiC and 12 Å of amorphous SiO₂, with no vacuum. In the plane the 4H-SiC has r²SCAN's lattice constant (a = 3.078 Å). The film is one small, fully bonded network of about 2.2 g/cm³, which stands in for the glass. Interface 1 has 11 Si–O bonds to the film, with one C adatom on a hollow between three Si (the H3 site). Interface 2 has six C–Si and three C–O bonds to the film. The cell is one of 48 networks that were annealed by switching bonds under a model of springs, with eight H atoms on chosen sorts of site. The learned potential PET-MAD relaxed the lowest, and r²SCAN chose among eight for a low energy, a clean gap, a small field in the channel and a usual density. The cell was aged until 47 anneals and pushes with PET-MAD proposed nothing that r²SCAN put 0.01 eV lower. r²SCAN then relaxed its atoms and its period. A real interface has many local structures, and this is only one.", "method": "Plane-wave PAW DFT in our DFT code, with waves that fade out about a cutoff of 510 eV and end at 561, the one k-point (¼, ¼, ¼) and 0.01 eV of Gaussian smearing. The meta-GGA r²SCAN and the screened hybrid HSE06 each relaxed all the atoms, at a fixed lattice. The learned potential PET-MAD, which knows no charge, relaxed 80 starts near this site and proposed 27 forms. Rough neutral single points, and then the relaxed states' orbitals, suggested which charges could be stable with the Fermi level between about -0.2 and 3.4 eV on HSE06's scale below. No charge past ±4 was tried, nor past ±2 in a cell that differs from the clean one only by an O atom or an added H. r²SCAN relaxed the likeliest forms, and some that were built by rule, with the charge +4, +2, +1, 0, −1, −2, −3 or −4. In each charge that it held, it also relaxed any new form among the lowest two that another learned potential found from those forms and 32 or more distortions. That search had two rounds, whose starts and forms are counted together, repeats included. The second had more and other distortions, and handed up to twice as many forms to r²SCAN. HSE06 relaxed the lowest of them and further starts, with the charge +2, +1, 0, −1, −2, −3 or −4. Each charge's lowest state was then solved again, in every functional, with a free spin and a search for lower electronic states. A charge counts only if it stays at the defect. Its periodic images are removed by this study's own solution of Komsa and Pasquarello's model, with a Gaussian charge and a fitted dipole between layers of calculated permittivity, lined up at the far atoms. As a check, HSE06 relaxed each state again in a cell of twice the area, without that search. A layer's band edges are calculated apart, in the same functional on a k-mesh, and lined up by the potential at its inner atoms. They are the bulk material's, and lack a thin layer's confinement, though a monolayer's are those of the lone sheet. A crystal's have r²SCAN's shift from spin–orbit coupling, which nothing else has, and a glass's lie in the tails of its bands. No energy has vibrations or temperature.", "known_errors": "Against 10 measured levels of dangling bonds at Si and SiC under SiO₂, HSE06 was 0.58 eV off on average (28% of the gap). That failed our check, as it did no better between like cases than predicting no change. On Si its +1/0 levels were on average 0.31 eV too low (28%), and its 0/−1 levels 0.13 eV too high (12%). On SiC those of a C adatom over a second-layer C, which may not be the measured centre, were 2.01 eV too high (62%). On the hollow site, which was tried afterwards, its +1/0 level was 0.43 eV too low (13%), and its 0/−1 level 0.92 eV too high (28%). Against 46 measured levels of main-group defects in bulk crystals, placed in the middle of such stacks' channels, HSE06 gave a value for 43, and was 0.13 eV off on average (7% of the gap). That missed our marks, but beat predicting no change between like cases. Against 24 measured levels of transition metals placed likewise, HSE06 was 0.18 eV off on average (13% of the gap). That passed our check. Against 9 measured levels in insulators, which are less surely assigned, HSE06 gave a value for 7, and was 0.54 eV off on average (8% of the insulator's calculated gap), mostly too low. That missed our marks, but beat predicting no change between like cases. Against 36 measured valence offsets at insulators, HSE06 was 0.73 eV off on average (36% of their size), mostly too low. That missed our marks, but beat predicting no change between like cases. HSE06's isotropic hyperfine couplings were a median of 22% from 9 measured ones. That missed our marks, but beat predicting no change between like cases. This stack's HSE06 barrier for holes from 4H-SiC into amorphous SiO₂, at its (0001) face, is 0.30 eV (11%) under the median of 4 laboratories' measurements, which span 1.1 eV. This stack's HSE06 barrier for electrons from the valence edge of 4H-SiC into amorphous SiO₂, at its (0001) face, is 1.05 eV (18%) under one laboratory's measurement. A 4×4 k-mesh moved r²SCAN's formation energies of seven defects by up to 0.03 eV (about 1%) in a stack on Si that is 12 Å wide, and a Si vacancy's by 0.18 eV (about 5%) in one of 11 Å. The search for forms had one round unless the method says two, and it can miss a lower one, above all in a glass. After one round, a harder search put some charge over 0.1 eV lower in r²SCAN in 18 of 70 random defects, by 0.55 eV on average (19% of those formation energies) and up to 1.3. After two, a third round did so in 8 of 50 others, by 0.47 eV on average (23% of those formation energies) and up to 1.0. A state with fewer than two unpaired electrons had our DFT code's light search for lower electronic states, and its standard one lowered none of 180 such states. In 139 defects, VASP's r²SCAN levels on the same structures differed by 0.02 eV on average (0.8% of the first layer's HSE06 gap).", "notes": ["In HSE06's charge +2, +1 and 0 a neighbouring C has moved into the vacant site and left its own, which makes another defect. So a level between such a charge and another joins two different defects.", "HSE06's charge 0 has opposed spins, and is a broken-symmetry state.", "At a level outside the gap of 4H-SiC, one of the two charges would in time give its carrier to those bands. It stays at the defect here, since this thin cell's gap is wider or its own atoms hold it."], "conventions": "Edges, levels and orbitals count from each functional's own valence edge of 4H-SiC, where that layer comes nearest to the defect. A formation energy has the Fermi level there, and exchanges atoms with Si. A solid element has its r²SCAN structure, a dense k-mesh, and no spin unless it's Cr, Mn, Fe, Co or Ni. Atoms keep their numbers in the clean stack. The near atoms' places count from the defect's centre, with z across the layers. Each is at its periodic image nearest that, so a bond may cross the cell's edge. An IAO charge is an atom's charge in our DFT code's intrinsic atomic orbitals. A distortion includes any shift of whole layers against each other, which so small a cell can exaggerate.", "the_site_in_the_clean_stack_in_HSE06": {"atoms": [{"atom": "Si140", "bonds_angstrom": ["C 1.878", "C 1.891", "C 1.894", "C 1.958"], "bond_angles_degrees": [107.9, 108.1, 108.7, 110.3, 110.5, 111.3], "iao_charge": 1.05}], "distances_between_its_neighbours_angstrom": [3.05, 3.06, 3.06, 3.15, 3.17, 3.18]}, "band_edges_eV": {"HSE06": {"4H-SiC": {"valence": 0.0, "conduction": 3.13}, "amorphous SiO₂": {"valence": -2.48, "conduction": 4.99}}, "HISS": {"4H-SiC": {"valence": 0.0, "conduction": 3.67}, "amorphous SiO₂": {"valence": -2.85, "conduction": 5.69}}, "TASK": {"4H-SiC": {"valence": 0.0, "conduction": 2.96}, "amorphous SiO₂": {"valence": -2.26, "conduction": 6.24}}, "r²SCAN": {"4H-SiC": {"valence": 0.0, "conduction": 2.6}, "amorphous SiO₂": {"valence": -2.04, "conduction": 4.32}}, "G₀W₀ from HSE06, in the bulk crystal, on HSE06's scale, with no like correction to the defect's levels": {"known_error": "G₀W₀'s edges aren't shown to be better than the hybrids'. It has no vertex terms or vibrations, its gap of Si is 1.41 eV, or 26% over the 1.12 measured at room temperature, and a start from r²SCAN made seven crystals' gaps 6 to 15% narrower.", "4H-SiC": {"valence": -0.68, "conduction": 3.01}}}, "lowest held charges as the Fermi level rises through the gap of 4H-SiC": {"HSE06": ["+2", "+1", "0", "−1", "−2", "−3"], "HISS": ["+2", "+1", "−1", "−2", "−3"], "TASK": ["+2", "+1", "−1", "−2", "−3"], "r²SCAN": ["+2", "+1", "−1", "−2", "−3"]}, "charge_transition_levels": [{"charges": "+2/+1", "eV": {"HSE06": 1.12, "HISS": 1.28, "TASK": 0.84, "r²SCAN": 0.75}, "against 4H-SiC": {"in the gap": ["HSE06", "HISS", "TASK", "r²SCAN"]}, "in_HSE06": {"both_charges_can_be_the_lowest": true, "mass_weighted_distortion_angstrom_root_u": 1.2, "from the edges of 4H-SiC, eV": {"over_valence": 1.12, "under_conduction": 2.01}, "from the edges of amorphous SiO₂, eV": {"over_valence": 3.6, "under_conduction": 3.87}, "at the fixed atoms of charge +2": {"vertical_level_eV": 1.52, "relaxation_energy_eV": 0.4}, "at the fixed atoms of charge +1": {"vertical_level_eV": 0.69, "relaxation_energy_eV": 0.44}, "eV in a cell of twice the area": 1.11}}, {"charges": "+1/0", "eV": {"HSE06": 1.79, "HISS": 2.11, "TASK": 1.55, "r²SCAN": 1.41}, "against 4H-SiC": {"in the gap": ["HSE06", "HISS", "TASK", "r²SCAN"]}, "in_HSE06": {"both_charges_can_be_the_lowest": true, "mass_weighted_distortion_angstrom_root_u": 2.3, "from the edges of 4H-SiC, eV": {"over_valence": 1.79, "under_conduction": 1.34}, "from the edges of amorphous SiO₂, eV": {"over_valence": 4.27, "under_conduction": 3.2}, "at the fixed atoms of charge +1": {"vertical_level_eV": 2.31, "relaxation_energy_eV": 0.52}, "at the fixed atoms of charge 0": {"vertical_level_eV": 1.33, "relaxation_energy_eV": 0.47}, "eV in a cell of twice the area": 1.82}}, {"charges": "+1/−1", "eV": {"HSE06": 1.82, "HISS": 1.96, "TASK": 1.13, "r²SCAN": 1.17}, "against 4H-SiC": {"in the gap": ["HSE06", "HISS", "TASK", "r²SCAN"]}}, {"charges": "0/−1", "eV": {"HSE06": 1.85, "HISS": 1.8, "TASK": 0.71, "r²SCAN": 0.92}, "against 4H-SiC": {"in the gap": ["HSE06", "HISS", "TASK", "r²SCAN"]}, "in_HSE06": {"both_charges_can_be_the_lowest": true, "mass_weighted_distortion_angstrom_root_u": 11.0, "note": "The two charges differ in their bonds, so the distortion and any relaxation energy include that rebonding, which may have a barrier.", "from the edges of 4H-SiC, eV": {"over_valence": 1.85, "under_conduction": 1.29}, "from the edges of amorphous SiO₂, eV": {"over_valence": 4.33, "under_conduction": 3.14}, "at the fixed atoms of charge 0": {"vertical_level_eV": 3.0, "relaxation_energy_eV": 1.15}, "at the fixed atoms of charge −1": {"vertical_level_eV": 1.03, "relaxation_energy_eV": 0.82}, "eV in a cell of twice the area": 1.79}}, {"charges": "−1/−2", "eV": {"HSE06": 1.97, "HISS": 2.47, "TASK": 1.56, "r²SCAN": 1.58}, "against 4H-SiC": {"in the gap": ["HSE06", "HISS", "TASK", "r²SCAN"]}, "in_HSE06": {"both_charges_can_be_the_lowest": true, "mass_weighted_distortion_angstrom_root_u": 1.2, "from the edges of 4H-SiC, eV": {"over_valence": 1.97, "under_conduction": 1.16}, "from the edges of amorphous SiO₂, eV": {"over_valence": 4.45, "under_conduction": 3.02}, "at the fixed atoms of charge −1": {"vertical_level_eV": 2.45, "relaxation_energy_eV": 0.47}, "at the fixed atoms of charge −2": {"vertical_level_eV": 1.67, "relaxation_energy_eV": 0.3}, "eV in a cell of twice the area": 2.01}}, {"charges": "−2/−3", "eV": {"HSE06": 2.8, "HISS": 3.18, "TASK": 2.45, "r²SCAN": 2.43}, "against 4H-SiC": {"in the gap": ["HSE06", "HISS", "TASK", "r²SCAN"]}, "in_HSE06": {"both_charges_can_be_the_lowest": true, "mass_weighted_distortion_angstrom_root_u": 0.8, "from the edges of 4H-SiC, eV": {"over_valence": 2.8, "under_conduction": 0.34}, "from the edges of amorphous SiO₂, eV": {"over_valence": 5.28, "under_conduction": 2.19}, "at the fixed atoms of charge −2": {"vertical_level_eV": 3.16, "relaxation_energy_eV": 0.36}, "at the fixed atoms of charge −3": {"vertical_level_eV": 2.44, "relaxation_energy_eV": 0.35}, "eV in a cell of twice the area": 2.86}}, {"charges": "−3/−4", "eV": {"HSE06": 3.31, "HISS": 3.76, "TASK": 2.99, "r²SCAN": 2.94}, "against 4H-SiC": {"over the conduction edge": ["HSE06", "HISS", "TASK", "r²SCAN"]}, "in_HSE06": {"both_charges_can_be_the_lowest": true, "mass_weighted_distortion_angstrom_root_u": 0.9, "from the edges of 4H-SiC, eV": {"over_valence": 3.31, "under_conduction": -0.17}, "from the edges of amorphous SiO₂, eV": {"over_valence": 5.78, "under_conduction": 1.69}, "at the fixed atoms of charge −3": {"vertical_level_eV": 3.69, "relaxation_energy_eV": 0.39}, "at the fixed atoms of charge −4": {"vertical_level_eV": 2.94, "relaxation_energy_eV": 0.36}, "eV in a cell of twice the area": 3.27}}], "U = E(q+1) + E(q−1) − 2E(q), in eV, by q": {"+1": {"HSE06": 0.67, "HISS": 0.82, "TASK": 0.71, "r²SCAN": 0.66}, "0": {"HSE06": 0.05, "HISS": -0.3, "TASK": -0.84, "r²SCAN": -0.5}, "−1": {"HSE06": 0.12, "HISS": 0.67, "TASK": 0.85, "r²SCAN": 0.66}, "−2": {"HSE06": 0.83, "HISS": 0.7, "TASK": 0.9, "r²SCAN": 0.85}, "−3": {"HSE06": 0.51, "HISS": 0.59, "TASK": 0.53, "r²SCAN": 0.51}}, "charge_states": [{"charge": "+2", "formation_energy_eV": {"HSE06": 4.38, "HISS": 4.44, "r²SCAN": 5.12}, "in_HSE06": {"net_spin_moment_mu_B": 0, "atoms": [{"atom": "C123", "bonds_angstrom": {"C127": 1.503, "Si137": 1.959, "Si108": 1.972, "Si138": 1.981}, "bond_angles_degrees": [99.5, 101.5, 103.7, 106.1, 121.3, 122.5], "iao_charge": -0.71, "iao_charge_in_the_clean_stack": -1.06}, {"atom": "C127", "bonds_angstrom": {"C123": 1.503, "C128": 1.534, "C155": 1.535}, "bond_angles_degrees": [118.2, 119.5, 120.4], "iao_charge": 0.17, "iao_charge_in_the_clean_stack": -1.06}, {"atom": "C128", "bonds_angstrom": {"C127": 1.534, "Si146": 1.958, "Si113": 1.982, "Si141": 1.994}, "bond_angles_degrees": [99.5, 101.4, 103.5, 105.4, 122.1, 122.6], "iao_charge": -0.72, "iao_charge_in_the_clean_stack": -1.05}, {"atom": "C155", "bonds_angstrom": {"C127": 1.535, "Si173": 1.92, "Si171": 1.97, "Si168": 2.021}, "bond_angles_degrees": [103.2, 104.1, 105.1, 106.2, 116.4, 120.5], "iao_charge": -0.77, "iao_charge_in_the_clean_stack": -1.07}, {"atom": "Si112", "bonds_angstrom": {"C94": 1.853, "C98": 1.858, "C95": 1.865}, "bond_angles_degrees": [109.8, 110.7, 112.5], "iao_charge": 0.86, "iao_charge_in_the_clean_stack": 1.05}, {"atom": "Si139", "bonds_angstrom": {"C125": 1.857, "C122": 1.869, "C154": 1.926}, "bond_angles_degrees": [109.9, 110.1, 115.7], "iao_charge": 0.89, "iao_charge_in_the_clean_stack": 1.04}, {"atom": "Si143", "bonds_angstrom": {"C158": 1.807, "C129": 1.852, "C130": 1.862}, "bond_angles_degrees": [104.6, 111.1, 113.0], "iao_charge": 0.87, "iao_charge_in_the_clean_stack": 1.09}], "distances_across_the_defect_angstrom": {"C123–C127": 1.5, "C127–C128": 1.53, "C127–C155": 1.54, "C123–C128": 2.61, "C123–C155": 2.64, "C128–C155": 2.65}, "new_bonds_angstrom": {"C123–C127": 1.5, "C127–C128": 1.53, "C127–C155": 1.54}, "broken_bonds_angstrom": {"Si112–C127": 3.63, "C127–Si139": 3.56, "C127–Si143": 3.58}, "largest_move_of_a_host_atom_angstrom": {"within 5 Å": 2.4, "beyond": 0.53}, "localised_orbitals": [{"eV": 1.41, "spin": "both", "filling": 0.0, "share_on_the_near_atoms": 0.77, "largest_shares": {"C127": 0.32, "C123": 0.06, "C155": 0.06, "C128": 0.05}}, {"eV": 1.89, "spin": "both", "filling": 0.0, "share_on_the_near_atoms": 0.56, "largest_shares": {"Si139": 0.27, "Si112": 0.11, "Si143": 0.07, "C154": 0.05}}, {"eV": 2.55, "spin": "both", "filling": 0.0, "share_on_the_near_atoms": 0.44, "largest_shares": {"Si143": 0.18, "Si112": 0.12, "Si139": 0.06, "Si176": 0.04}}], "included_correction_for_periodic_images_eV": 0.32, "near_atoms_angstrom": {"C127": [-0.36, 0.33, 0.14], "C155": [-0.1, 0.07, 1.62], "C123": [-1.51, -0.34, -0.56], "C128": [0.3, 1.53, -0.55], "Si173": [1.67, 0.45, 2.26], "Si137": [-2.1, -2.13, -0.05], "Si146": [2.1, 2.16, -0.07], "Si168": [-0.53, -1.73, 2.44], "Si108": [-1.64, -0.43, -2.53], "Si113": [0.41, 1.7, -2.52], "Si138": [-2.99, 0.83, 0.03], "Si139": [0.92, -2.98, -0.03], "Si143": [3.02, -0.78, -0.27], "Si171": [-1.26, 1.38, 2.53], "Si141": [-0.88, 3.03, 0.04], "C95": [0.06, -0.02, -3.16], "Si112": [1.37, -1.24, -2.64], "C158": [2.89, -0.73, 1.53], "C122": [-0.79, -3.36, -0.66], "C154": [0.9, -2.87, 1.89], "C130": [3.41, 0.98, -0.76], "C94": [0.89, -2.94, -3.21], "C98": [3.04, -0.73, -3.25], "C125": [2.15, -4.18, -0.75], "C129": [4.31, -1.98, -0.82]}}, "change of HSE06's formation energy in a cell of twice the area, eV": -0.02, "higher_forms_without_the_electronic_search": {"r²SCAN": [{"eV_higher": 0.19, "net_spin_moment_mu_B": 0, "new_bonds_angstrom": {"C123–C155": 1.52, "C127–C155": 1.52, "C128–C155": 1.52}, "broken_bonds_angstrom": {"C155–Si168": 3.81, "C155–Si171": 3.65, "C155–Si173": 3.45}}, {"eV_higher": 0.34, "net_spin_moment_mu_B": 0, "new_bonds_angstrom": {"C123–C127": 1.53, "C123–C128": 1.53, "C123–C155": 1.55}, "broken_bonds_angstrom": {"Si108–C123": 3.57, "C123–Si137": 3.5, "C123–Si138": 3.49}}]}}, {"charge": "+1", "formation_energy_eV": {"HSE06": 5.5, "HISS": 5.72, "r²SCAN": 5.87}, "in_HSE06": {"net_spin_moment_mu_B": 1, "atoms": [{"atom": "C123", "bonds_angstrom": {"C127": 1.556, "Si138": 1.911, "Si137": 1.921, "Si108": 1.942}, "bond_angles_degrees": [100.5, 101.8, 105.8, 107.7, 119.2, 120.7], "iao_charge": -0.75, "iao_charge_in_the_clean_stack": -1.06}, {"atom": "C127", "bonds_angstrom": {"C123": 1.556, "C128": 1.585, "C155": 1.592}, "bond_angles_degrees": [117.1, 119.4, 120.2], "iao_charge": -0.04, "iao_charge_in_the_clean_stack": -1.06}, {"atom": "C128", "bonds_angstrom": {"C127": 1.585, "Si146": 1.924, "Si141": 1.932, "Si113": 1.955}, "bond_angles_degrees": [99.6, 102.0, 105.3, 106.8, 120.8, 121.0], "iao_charge": -0.75, "iao_charge_in_the_clean_stack": -1.05}, {"atom": "C155", "bonds_angstrom": {"C127": 1.592, "Si173": 1.891, "Si171": 1.912, "Si168": 1.976}, "bond_angles_degrees": [103.0, 105.3, 107.7, 108.5, 113.6, 118.3], "iao_charge": -0.8, "iao_charge_in_the_clean_stack": -1.07}, {"atom": "Si112", "bonds_angstrom": {"C94": 1.868, "C98": 1.869, "C95": 1.877}, "bond_angles_degrees": [108.3, 109.8, 111.3], "iao_charge": 0.82, "iao_charge_in_the_clean_stack": 1.05}, {"atom": "Si139", "bonds_angstrom": {"C125": 1.857, "C122": 1.86, "C154": 1.92}, "bond_angles_degrees": [110.5, 110.6, 115.8], "iao_charge": 0.93, "iao_charge_in_the_clean_stack": 1.04}, {"atom": "Si143", "bonds_angstrom": {"C158": 1.813, "C129": 1.858, "C130": 1.864}, "bond_angles_degrees": [104.3, 110.0, 112.7], "iao_charge": 0.87, "iao_charge_in_the_clean_stack": 1.09}], "distances_across_the_defect_angstrom": {"C123–C127": 1.56, "C127–C128": 1.59, "C127–C155": 1.59, "C123–C128": 2.68, "C123–C155": 2.73, "C128–C155": 2.74}, "new_bonds_angstrom": {"C123–C127": 1.56, "C127–C128": 1.59, "C127–C155": 1.59}, "broken_bonds_angstrom": {"Si112–C127": 3.59, "C127–Si139": 3.54, "C127–Si143": 3.55}, "largest_move_of_a_host_atom_angstrom": {"within 5 Å": 2.39, "beyond": 0.4}, "hirshfeld_spins": {"C127": 0.48}, "hyperfine_couplings_MHz": [{"atom": "C127", "isotope": "C-13", "isotropic": 120.3, "principal_values": [57.3, 57.4, 246.3]}, {"atom": "Si171", "isotope": "Si-29", "isotropic": -91.6, "principal_values": [-100.6, -87.4, -86.8]}, {"atom": "Si138", "isotope": "Si-29", "isotropic": -81.3, "principal_values": [-90.2, -77.6, -76.0]}, {"atom": "C128", "isotope": "C-13", "isotropic": -22.0, "principal_values": [-25.0, -23.1, -18.0]}], "localised_orbitals": [{"eV": 0.81, "spin": "up", "filling": 1.0, "share_on_the_near_atoms": 0.78, "largest_shares": {"C127": 0.35, "C123": 0.07, "C155": 0.06, "C128": 0.06}}, {"eV": 2.16, "spin": "down", "filling": 0.0, "share_on_the_near_atoms": 0.55, "largest_shares": {"Si139": 0.26, "Si112": 0.12, "Si143": 0.07, "C154": 0.05}}, {"eV": 2.2, "spin": "up", "filling": 0.0, "share_on_the_near_atoms": 0.54, "largest_shares": {"Si139": 0.29, "Si112": 0.11, "Si143": 0.07, "C154": 0.05}}, {"eV": 2.81, "spin": "down", "filling": 0.0, "share_on_the_near_atoms": 0.66, "largest_shares": {"C127": 0.27, "Si139": 0.04}}], "included_correction_for_periodic_images_eV": 0.08, "near_atoms_angstrom": {"C127": [-0.35, 0.31, 0.15], "C128": [0.31, 1.58, -0.55], "C123": [-1.56, -0.34, -0.56], "C155": [-0.1, 0.07, 1.71], "Si173": [1.66, 0.44, 2.26], "Si137": [-2.1, -2.12, -0.06], "Si146": [2.08, 2.16, -0.09], "Si108": [-1.64, -0.44, -2.5], "Si168": [-0.52, -1.72, 2.45], "Si113": [0.42, 1.69, -2.5], "Si138": [-2.97, 0.81, 0.01], "Si143": [3.0, -0.78, -0.29], "Si141": [-0.86, 3.0, 0.03], "Si171": [-1.26, 1.35, 2.53], "Si139": [0.91, -3.0, -0.02], "C95": [0.07, -0.02, -3.15], "Si112": [1.38, -1.24, -2.59], "C158": [2.89, -0.74, 1.52], "C122": [-0.8, -3.36, -0.66], "C154": [0.9, -2.88, 1.9], "C130": [3.4, 0.98, -0.76], "C94": [0.9, -2.94, -3.21], "C98": [3.05, -0.73, -3.26], "C125": [2.14, -4.18, -0.75], "C129": [4.31, -1.98, -0.82]}}, "change of HSE06's formation energy in a cell of twice the area, eV": -0.03, "higher_forms_without_the_electronic_search": {"HSE06": [{"eV_higher": 0.16, "net_spin_moment_mu_B": 1, "new_bonds_angstrom": {"Si108–C128": 1.94, "Si112–C123": 1.94, "C123–C127": 1.58, "C123–Si139": 1.91, "C123–Si143": 1.93, "C127–C128": 1.56, "C127–C155": 1.58, "C128–Si137": 1.91, "C128–Si138": 1.93}, "broken_bonds_angstrom": {"Si108–C123": 3.4, "Si112–C127": 3.1, "Si113–C128": 3.65, "C123–Si137": 3.44, "C123–Si138": 4.45, "C127–Si139": 2.68, "C127–Si143": 3.08, "C128–Si141": 3.67, "C128–Si146": 4.57}}], "r²SCAN": [{"eV_higher": 0.13, "net_spin_moment_mu_B": 1, "new_bonds_angstrom": {"C123–C128": 1.57, "C127–C128": 1.59, "C128–C155": 1.59}, "broken_bonds_angstrom": {"Si113–C128": 3.59, "C128–Si141": 3.58, "C128–Si146": 3.51}}, {"eV_higher": 0.16, "net_spin_moment_mu_B": 1, "new_bonds_angstrom": {"C123–C155": 1.58, "C127–C155": 1.57, "C128–C155": 1.57}, "broken_bonds_angstrom": {"C155–Si168": 3.72, "C155–Si171": 3.55, "C155–Si173": 3.33}}, {"eV_higher": 0.41, "net_spin_moment_mu_B": 1, "new_bonds_angstrom": {"C123–C127": 1.58, "C123–C128": 1.59, "C123–C155": 1.61}, "broken_bonds_angstrom": {"Si108–C123": 3.53, "C123–Si137": 3.46, "C123–Si138": 3.46}}]}}, {"charge": "0", "formation_energy_eV": {"HSE06": 7.3, "HISS": 7.83, "r²SCAN": 7.28}, "in_HSE06": {"net_spin_moment_mu_B": 0, "atoms": [{"atom": "C123", "bonds_angstrom": {"C127": 1.554, "Si138": 1.911, "Si137": 1.926, "Si108": 1.941}, "bond_angles_degrees": [100.9, 102.4, 105.8, 107.6, 119.0, 120.0], "iao_charge": -0.75, "iao_charge_in_the_clean_stack": -1.06}, {"atom": "C127", "bonds_angstrom": {"C123": 1.554, "C128": 1.593, "C155": 1.598}, "bond_angles_degrees": [116.9, 119.5, 120.1], "iao_charge": -0.04, "iao_charge_in_the_clean_stack": -1.06}, {"atom": "C128", "bonds_angstrom": {"C127": 1.593, "Si146": 1.93, "Si141": 1.933, "Si113": 1.959}, "bond_angles_degrees": [98.7, 102.0, 105.6, 106.6, 121.2, 121.4], "iao_charge": -0.75, "iao_charge_in_the_clean_stack": -1.05}, {"atom": "C155", "bonds_angstrom": {"C127": 1.598, "Si173": 1.888, "Si171": 1.906, "Si168": 1.992}, "bond_angles_degrees": [103.0, 105.5, 108.5, 108.8, 112.1, 118.7], "iao_charge": -0.79, "iao_charge_in_the_clean_stack": -1.07}, {"atom": "Si139", "bonds_angstrom": {"C122": 1.887, "C125": 1.897, "C154": 1.943}, "bond_angles_degrees": [107.8, 111.2, 115.8], "iao_charge": 0.71, "iao_charge_in_the_clean_stack": 1.04}, {"atom": "Si112", "bonds_angstrom": {"C98": 1.875, "C95": 1.908, "C94": 1.917, "Si143": 2.584}, "bond_angles_degrees": [80.3, 103.6, 109.1, 109.5, 124.4, 125.1], "iao_charge": 0.74, "iao_charge_in_the_clean_stack": 1.05}, {"atom": "Si143", "bonds_angstrom": {"C158": 1.856, "C129": 1.892, "C130": 1.894, "Si112": 2.584}, "bond_angles_degrees": [97.0, 97.6, 101.0, 104.8, 109.5, 144.5], "iao_charge": 0.81, "iao_charge_in_the_clean_stack": 1.09}], "distances_across_the_defect_angstrom": {"C123–C127": 1.55, "C127–C128": 1.59, "C127–C155": 1.6, "C123–C128": 2.68, "C123–C155": 2.73, "C128–C155": 2.76}, "new_bonds_angstrom": {"Si112–Si143": 2.58, "C123–C127": 1.55, "C127–C128": 1.59, "C127–C155": 1.6}, "broken_bonds_angstrom": {"Si112–C127": 3.55, "C127–Si139": 3.51, "C127–Si143": 3.45}, "largest_move_of_a_host_atom_angstrom": {"within 5 Å": 2.38, "beyond": 0.25}, "hirshfeld_spins": {"C127": -0.47, "Si139": 0.36, "Si112": 0.07}, "localised_orbitals": [{"eV": 1.18, "spin": "down", "filling": 1.0, "share_on_the_near_atoms": 0.78, "largest_shares": {"C127": 0.35, "C123": 0.07, "C155": 0.06, "C128": 0.06}}, {"eV": 1.48, "spin": "up", "filling": 1.0, "share_on_the_near_atoms": 0.56, "largest_shares": {"Si139": 0.31, "Si112": 0.1, "Si143": 0.08, "C154": 0.06}}, {"eV": 2.95, "spin": "down", "filling": 0.0, "share_on_the_near_atoms": 0.51, "largest_shares": {"Si139": 0.3, "Si112": 0.07, "Si143": 0.07, "C154": 0.05}}, {"eV": 3.18, "spin": "up", "filling": 0.0, "share_on_the_near_atoms": 0.72, "largest_shares": {"C127": 0.32}}], "included_correction_for_periodic_images_eV": 0.0, "near_atoms_angstrom": {"C127": [-0.36, 0.29, 0.16], "C128": [0.3, 1.56, -0.54], "C123": [-1.57, -0.36, -0.56], "C155": [-0.13, 0.04, 1.72], "Si173": [1.65, 0.42, 2.24], "Si146": [2.09, 2.14, -0.09], "Si143": [2.87, -0.79, -0.4], "Si137": [-2.11, -2.14, -0.05], "Si108": [-1.62, -0.45, -2.5], "Si113": [0.42, 1.69, -2.49], "Si168": [-0.54, -1.75, 2.48], "Si138": [-2.99, 0.79, 0.0], "Si141": [-0.87, 2.99, 0.04], "Si139": [0.88, -2.99, 0.05], "Si171": [-1.28, 1.33, 2.53], "Si112": [1.45, -1.18, -2.52], "C95": [0.08, -0.01, -3.15], "C158": [2.84, -0.76, 1.46], "C122": [-0.83, -3.4, -0.63], "C130": [3.41, 0.99, -0.78], "C154": [0.86, -2.93, 1.99], "C94": [0.91, -2.9, -3.17], "C98": [3.09, -0.71, -3.32], "C125": [2.12, -4.21, -0.72], "C129": [4.27, -1.98, -0.84]}}, "change of HSE06's formation energy in a cell of twice the area, eV": 0.0, "higher_forms_without_the_electronic_search": {"HSE06": [{"eV_higher": 0.6, "net_spin_moment_mu_B": 2}], "r²SCAN": [{"eV_higher": 0.07, "net_spin_moment_mu_B": 2}, {"eV_higher": 0.23, "net_spin_moment_mu_B": 0, "new_bonds_angstrom": {"Si112–C155": 1.92, "C123–C127": 1.63, "C127–C128": 1.57, "C127–C155": 1.58, "Si139–C155": 1.94, "Si143–C155": 1.92}, "broken_bonds_angstrom": {"Si112–C127": 2.88, "C127–Si139": 2.99, "C127–Si143": 2.96, "C155–Si168": 4.01, "C155–Si171": 4.65, "C155–Si173": 3.36}}, {"eV_higher": 0.3, "net_spin_moment_mu_B": 0, "new_bonds_angstrom": {"Si112–Si143": 2.59, "C123–C127": 1.55, "C127–C128": 1.62, "C127–C155": 1.6}, "broken_bonds_angstrom": {"Si112–C127": 3.54, "C127–Si139": 3.37, "C127–Si143": 3.41}}, {"eV_higher": 0.32, "net_spin_moment_mu_B": 4}, {"eV_higher": 0.51, "net_spin_moment_mu_B": 0, "new_bonds_angstrom": {"C123–C128": 1.56, "C127–C128": 1.62, "C128–C155": 1.59}, "broken_bonds_angstrom": {"Si113–C128": 3.54, "C128–Si141": 3.47, "C128–Si146": 3.41}}, {"eV_higher": 1.16, "net_spin_moment_mu_B": 0}]}}, {"charge": "−1", "formation_energy_eV": {"HSE06": 9.15, "HISS": 9.63, "r²SCAN": 8.2}, "in_HSE06": {"net_spin_moment_mu_B": 3, "atoms": [{"atom": "C123", "bonds_angstrom": {"Si137": 1.833, "Si138": 1.834, "Si108": 1.841}, "bond_angles_degrees": [113.1, 113.8, 115.1], "iao_charge": -0.92, "iao_charge_in_the_clean_stack": -1.06}, {"atom": "C127", "bonds_angstrom": {"Si143": 1.822, "Si112": 1.828, "Si139": 1.834}, "bond_angles_degrees": [110.9, 113.7, 117.6], "iao_charge": -0.92, "iao_charge_in_the_clean_stack": -1.06}, {"atom": "C128", "bonds_angstrom": {"Si146": 1.827, "Si113": 1.841, "Si141": 1.841}, "bond_angles_degrees": [111.7, 113.7, 116.2], "iao_charge": -0.92, "iao_charge_in_the_clean_stack": -1.05}, {"atom": "C155", "bonds_angstrom": {"Si173": 1.846, "Si171": 1.848, "Si168": 1.861}, "bond_angles_degrees": [118.2, 119.2, 120.4], "iao_charge": -0.92, "iao_charge_in_the_clean_stack": -1.07}], "distances_across_the_defect_angstrom": {"C123–C128": 3.3, "C123–C127": 3.33, "C127–C128": 3.35, "C123–C155": 3.64, "C128–C155": 3.7, "C127–C155": 3.72}, "largest_move_of_a_host_atom_angstrom": {"within 5 Å": 0.45, "beyond": 0.19}, "hirshfeld_spins": {"C155": 0.52, "C127": 0.48, "C123": 0.48, "C128": 0.47}, "hyperfine_couplings_MHz": [{"atom": "C123", "isotope": "C-13", "isotropic": 42.9, "principal_values": [25.3, 25.6, 77.9]}, {"atom": "C128", "isotope": "C-13", "isotropic": 43.3, "principal_values": [26.0, 26.4, 77.5]}, {"atom": "C127", "isotope": "C-13", "isotropic": 42.2, "principal_values": [24.5, 24.8, 77.4]}, {"atom": "C155", "isotope": "C-13", "isotropic": 24.2, "principal_values": [5.4, 5.5, 61.7]}], "localised_orbitals": [{"eV": 0.38, "spin": "up", "filling": 1.0, "share_on_the_near_atoms": 0.66, "largest_shares": {"C128": 0.23, "C123": 0.22, "C127": 0.07}}, {"eV": 0.57, "spin": "up", "filling": 1.0, "share_on_the_near_atoms": 0.61, "largest_shares": {"C127": 0.23, "C123": 0.13, "C128": 0.12, "C125": 0.04}}, {"eV": 0.92, "spin": "down", "filling": 1.0, "share_on_the_near_atoms": 0.71, "largest_shares": {"C128": 0.15, "C123": 0.14, "C155": 0.14, "C127": 0.13}}, {"eV": 2.31, "spin": "down", "filling": 0.0, "share_on_the_near_atoms": 0.8, "largest_shares": {"C155": 0.47}}, {"eV": 2.69, "spin": "down", "filling": 0.0, "share_on_the_near_atoms": 0.77, "largest_shares": {"C128": 0.25, "C123": 0.22, "C127": 0.12}}, {"eV": 2.82, "spin": "down", "filling": 0.0, "share_on_the_near_atoms": 0.75, "largest_shares": {"C127": 0.27, "C123": 0.19, "C128": 0.11}}], "included_correction_for_periodic_images_eV": 0.09, "near_atoms_angstrom": {"C123": [-1.83, -0.49, -0.72], "C128": [0.46, 1.89, -0.72], "C127": [1.39, -1.33, -0.78], "C155": [-0.02, -0.03, 2.4], "Si173": [1.77, 0.44, 2.4], "Si137": [-2.11, -2.17, -0.05], "Si139": [0.87, -2.91, 0.0], "Si138": [-2.94, 0.79, -0.01], "Si146": [2.14, 2.2, -0.09], "Si141": [-0.83, 2.97, 0.02], "Si143": [3.0, -0.71, -0.19], "Si108": [-1.68, -0.46, -2.56], "Si113": [0.43, 1.74, -2.56], "Si112": [1.29, -1.22, -2.6], "Si171": [-1.27, 1.31, 2.63], "C95": [0.02, 0.02, -3.22], "Si168": [-0.49, -1.81, 2.65]}}, "change of HSE06's formation energy in a cell of twice the area, eV": -0.06, "higher_forms_without_the_electronic_search": {"HSE06": [{"eV_higher": 0.02, "net_spin_moment_mu_B": 1}], "r²SCAN": [{"eV_higher": 0.03, "net_spin_moment_mu_B": 1}, {"eV_higher": 1.28, "net_spin_moment_mu_B": 1, "new_bonds_angstrom": {"Si112–Si143": 2.52, "C123–C127": 1.56, "C127–C128": 1.6, "C127–C155": 1.62, "Si139–Si143": 2.63}, "broken_bonds_angstrom": {"Si112–C127": 3.56, "C127–Si139": 3.46, "C127–Si143": 3.3}}, {"eV_higher": 2.05, "net_spin_moment_mu_B": 3, "new_bonds_angstrom": {"C123–C127": 1.57, "C127–C128": 1.59, "C127–C155": 1.62}, "broken_bonds_angstrom": {"Si112–C127": 3.49, "C127–Si139": 3.41, "C127–Si143": 3.45}}, {"eV_higher": 2.11, "net_spin_moment_mu_B": 3, "new_bonds_angstrom": {"C123–C128": 1.57, "C127–C128": 1.59, "C128–C155": 1.6}, "broken_bonds_angstrom": {"Si113–C128": 3.47, "C128–Si141": 3.45, "C128–Si146": 3.42}}]}}, {"charge": "−2", "formation_energy_eV": {"HSE06": 11.12, "HISS": 12.11, "r²SCAN": 9.78}, "in_HSE06": {"net_spin_moment_mu_B": 2, "atoms": [{"atom": "C123", "bonds_angstrom": {"Si108": 1.828, "Si137": 1.834, "Si138": 1.834}, "bond_angles_degrees": [113.2, 114.0, 115.9], "iao_charge": -0.92, "iao_charge_in_the_clean_stack": -1.06}, {"atom": "C127", "bonds_angstrom": {"Si112": 1.811, "Si143": 1.818, "Si139": 1.833}, "bond_angles_degrees": [111.4, 112.9, 118.2], "iao_charge": -0.95, "iao_charge_in_the_clean_stack": -1.06}, {"atom": "C128", "bonds_angstrom": {"Si113": 1.82, "Si146": 1.822, "Si141": 1.836}, "bond_angles_degrees": [112.3, 112.7, 116.6], "iao_charge": -0.97, "iao_charge_in_the_clean_stack": -1.05}, {"atom": "C155", "bonds_angstrom": {"Si173": 1.788, "Si171": 1.788, "Si168": 1.793}, "bond_angles_degrees": [118.7, 119.3, 120.5], "iao_charge": -1.22, "iao_charge_in_the_clean_stack": -1.07}], "distances_across_the_defect_angstrom": {"C123–C128": 3.29, "C123–C127": 3.32, "C127–C128": 3.33, "C123–C155": 3.7, "C128–C155": 3.74, "C127–C155": 3.77}, "largest_move_of_a_host_atom_angstrom": {"within 5 Å": 0.5, "beyond": 0.26}, "hirshfeld_spins": {"C123": 0.47, "C127": 0.43, "C128": 0.39}, "hyperfine_couplings_MHz": [{"atom": "C123", "isotope": "C-13", "isotropic": 62.5, "principal_values": [36.6, 37.3, 113.5]}, {"atom": "C127", "isotope": "C-13", "isotropic": 60.6, "principal_values": [36.7, 37.5, 107.6]}, {"atom": "C128", "isotope": "C-13", "isotropic": 60.2, "principal_values": [38.6, 39.4, 102.6]}, {"atom": "Si108", "isotope": "Si-29", "isotropic": 15.4, "principal_values": [14.8, 15.4, 16.1]}], "localised_orbitals": [{"eV": 1.04, "spin": "down", "filling": 1.0, "share_on_the_near_atoms": 0.72, "largest_shares": {"C155": 0.34, "C128": 0.08, "C127": 0.07, "C123": 0.07}}, {"eV": 1.11, "spin": "up", "filling": 1.0, "share_on_the_near_atoms": 0.66, "largest_shares": {"C127": 0.24, "C128": 0.2, "C123": 0.07, "C125": 0.04}}, {"eV": 1.43, "spin": "up", "filling": 1.0, "share_on_the_near_atoms": 0.8, "largest_shares": {"C155": 0.59}}, {"eV": 1.83, "spin": "down", "filling": 1.0, "share_on_the_near_atoms": 0.78, "largest_shares": {"C155": 0.27, "C128": 0.15, "C127": 0.12, "C123": 0.09}}, {"eV": 3.02, "spin": "down", "filling": 0.0, "share_on_the_near_atoms": 0.77, "largest_shares": {"C128": 0.29, "C127": 0.15, "C123": 0.15}}, {"eV": 3.17, "spin": "down", "filling": 0.0, "share_on_the_near_atoms": 0.75, "largest_shares": {"C123": 0.27, "C127": 0.24, "C128": 0.07}}], "included_correction_for_periodic_images_eV": 0.34, "near_atoms_angstrom": {"C123": [-1.83, -0.49, -0.74], "C128": [0.46, 1.87, -0.74], "C127": [1.39, -1.33, -0.79], "C155": [-0.01, -0.02, 2.45], "Si173": [1.72, 0.42, 2.43], "Si137": [-2.1, -2.16, -0.04], "Si139": [0.87, -2.89, 0.01], "Si138": [-2.93, 0.78, 0.0], "Si146": [2.13, 2.19, -0.09], "Si141": [-0.82, 2.96, 0.02], "Si143": [2.98, -0.71, -0.18], "Si108": [-1.68, -0.46, -2.56], "Si113": [0.43, 1.73, -2.55], "Si112": [1.28, -1.22, -2.6], "Si171": [-1.23, 1.27, 2.64], "Si168": [-0.48, -1.74, 2.67], "C95": [0.01, 0.02, -3.23]}}, "change of HSE06's formation energy in a cell of twice the area, eV": -0.02, "higher_forms_without_the_electronic_search": {"r²SCAN": [{"eV_higher": 0.57, "net_spin_moment_mu_B": 0}]}}, {"charge": "−3", "formation_energy_eV": {"HSE06": 13.92, "HISS": 15.28, "r²SCAN": 12.21}, "in_HSE06": {"net_spin_moment_mu_B": 1, "atoms": [{"atom": "C123", "bonds_angstrom": {"Si137": 1.778, "Si108": 1.78, "Si138": 1.794}, "bond_angles_degrees": [113.2, 114.1, 114.8], "iao_charge": -1.17, "iao_charge_in_the_clean_stack": -1.06}, {"atom": "C127", "bonds_angstrom": {"Si112": 1.82, "Si143": 1.822, "Si139": 1.834}, "bond_angles_degrees": [112.1, 114.7, 119.0], "iao_charge": -0.87, "iao_charge_in_the_clean_stack": -1.06}, {"atom": "C128", "bonds_angstrom": {"Si146": 1.775, "Si113": 1.782, "Si141": 1.798}, "bond_angles_degrees": [112.6, 113.1, 115.8], "iao_charge": -1.17, "iao_charge_in_the_clean_stack": -1.05}, {"atom": "C155", "bonds_angstrom": {"Si173": 1.785, "Si171": 1.789, "Si168": 1.79}, "bond_angles_degrees": [118.5, 120.2, 120.3], "iao_charge": -1.21, "iao_charge_in_the_clean_stack": -1.07}], "distances_across_the_defect_angstrom": {"C123–C128": 3.32, "C123–C127": 3.35, "C127–C128": 3.37, "C123–C155": 3.71, "C128–C155": 3.75, "C127–C155": 3.81}, "largest_move_of_a_host_atom_angstrom": {"within 5 Å": 0.51, "beyond": 0.25}, "hirshfeld_spins": {"C127": 0.53}, "hyperfine_couplings_MHz": [{"atom": "C127", "isotope": "C-13", "isotropic": 118.2, "principal_values": [59.5, 59.6, 235.3]}, {"atom": "Si139", "isotope": "Si-29", "isotropic": 33.5, "principal_values": [32.0, 32.9, 35.4]}, {"atom": "Si112", "isotope": "Si-29", "isotropic": 32.7, "principal_values": [30.8, 32.5, 34.8]}, {"atom": "C123", "isotope": "C-13", "isotropic": 18.8, "principal_values": [12.5, 12.6, 31.2]}], "localised_orbitals": [{"eV": 2.08, "spin": "down", "filling": 1.0, "share_on_the_near_atoms": 0.78, "largest_shares": {"C155": 0.34, "C128": 0.14, "C123": 0.1}}, {"eV": 2.09, "spin": "up", "filling": 1.0, "share_on_the_near_atoms": 0.77, "largest_shares": {"C128": 0.21, "C155": 0.2, "C123": 0.15, "C127": 0.04}}, {"eV": 2.44, "spin": "up", "filling": 1.0, "share_on_the_near_atoms": 0.75, "largest_shares": {"C123": 0.32, "C128": 0.26}}, {"eV": 2.61, "spin": "down", "filling": 1.0, "share_on_the_near_atoms": 0.76, "largest_shares": {"C123": 0.31, "C128": 0.27}}, {"eV": 3.64, "spin": "down", "filling": 0.0, "share_on_the_near_atoms": 0.74, "largest_shares": {"C127": 0.47}}], "included_correction_for_periodic_images_eV": 0.77, "near_atoms_angstrom": {"C123": [-1.83, -0.51, -0.73], "C128": [0.47, 1.88, -0.73], "C127": [1.41, -1.36, -0.8], "C155": [-0.01, -0.02, 2.46], "Si138": [-2.9, 0.75, -0.03], "Si137": [-2.11, -2.13, -0.06], "Si173": [1.72, 0.43, 2.42], "Si139": [0.86, -2.9, 0.01], "Si141": [-0.79, 2.94, 0.0], "Si146": [2.1, 2.21, -0.1], "Si108": [-1.69, -0.47, -2.51], "Si143": [2.99, -0.7, -0.18], "Si113": [0.44, 1.74, -2.51], "Si112": [1.28, -1.21, -2.61], "Si171": [-1.23, 1.27, 2.62], "Si168": [-0.48, -1.74, 2.65], "C95": [0.01, 0.02, -3.23]}}, "change of HSE06's formation energy in a cell of twice the area, eV": 0.04}, {"charge": "−4", "formation_energy_eV": {"HSE06": 17.22, "HISS": 19.05, "r²SCAN": 15.15}, "in_HSE06": {"net_spin_moment_mu_B": 0, "atoms": [{"atom": "C123", "bonds_angstrom": {"Si108": 1.771, "Si137": 1.773, "Si138": 1.777}, "bond_angles_degrees": [114.0, 114.5, 115.8], "iao_charge": -1.19, "iao_charge_in_the_clean_stack": -1.06}, {"atom": "C127", "bonds_angstrom": {"Si112": 1.76, "Si143": 1.766, "Si139": 1.775}, "bond_angles_degrees": [111.8, 114.1, 118.1], "iao_charge": -1.2, "iao_charge_in_the_clean_stack": -1.06}, {"atom": "C128", "bonds_angstrom": {"Si146": 1.771, "Si113": 1.774, "Si141": 1.781}, "bond_angles_degrees": [112.5, 114.4, 116.9], "iao_charge": -1.19, "iao_charge_in_the_clean_stack": -1.05}, {"atom": "C155", "bonds_angstrom": {"Si173": 1.785, "Si171": 1.785, "Si168": 1.789}, "bond_angles_degrees": [119.2, 119.4, 120.9], "iao_charge": -1.21, "iao_charge_in_the_clean_stack": -1.07}], "distances_across_the_defect_angstrom": {"C123–C128": 3.34, "C123–C127": 3.38, "C127–C128": 3.4, "C123–C155": 3.74, "C128–C155": 3.78, "C127–C155": 3.81}, "largest_move_of_a_host_atom_angstrom": {"within 5 Å": 0.53, "beyond": 0.25}, "localised_orbitals": [{"eV": 1.74, "spin": "both", "filling": 1.0, "share_on_the_near_atoms": 0.68, "largest_shares": {"C155": 0.23, "C128": 0.1, "C123": 0.1, "C127": 0.09}}, {"eV": 2.41, "spin": "both", "filling": 1.0, "share_on_the_near_atoms": 0.78, "largest_shares": {"C155": 0.38, "C128": 0.09, "C127": 0.08, "C123": 0.07}}, {"eV": 2.99, "spin": "both", "filling": 1.0, "share_on_the_near_atoms": 0.77, "largest_shares": {"C128": 0.25, "C123": 0.21, "C127": 0.14}}, {"eV": 3.13, "spin": "both", "filling": 1.0, "share_on_the_near_atoms": 0.74, "largest_shares": {"C127": 0.25, "C123": 0.19, "C128": 0.13}}], "included_correction_for_periodic_images_eV": 1.38, "near_atoms_angstrom": {"C123": [-1.86, -0.5, -0.74], "C128": [0.46, 1.91, -0.74], "C127": [1.41, -1.35, -0.8], "C155": [-0.01, -0.02, 2.47], "Si137": [-2.09, -2.12, -0.07], "Si173": [1.72, 0.42, 2.4], "Si139": [0.9, -2.87, -0.03], "Si138": [-2.91, 0.75, -0.04], "Si146": [2.1, 2.19, -0.11], "Si108": [-1.68, -0.46, -2.5], "Si143": [2.96, -0.73, -0.21], "Si141": [-0.79, 2.95, -0.01], "Si113": [0.43, 1.73, -2.5], "Si112": [1.29, -1.22, -2.55], "Si171": [-1.23, 1.27, 2.61], "Si168": [-0.47, -1.74, 2.64], "C95": [0.01, 0.02, -3.23]}}, "change of HSE06's formation energy in a cell of twice the area, eV": 0.01}], "to_add_to_HSE06's_formation_energies_eV": {"with Si from 4H-SiC that is in equilibrium with the element C": -0.55}, "charges_tried_and_not_held": {"r²SCAN": {"+4": "a hole lay in the stack's own filled states, wholly or in part"}}, "agreement_of_the_functionals": {"formation_energies_of_one_sign": "7 of 7"}, "levels_in_a_second_code_eV": {"about": "Single points in VASP 6.6.1, at 600 eV in r²SCAN and 450 eV in HSE06, on the same structures, in the lowest of the spins tried and with no test of where the charge lies, with the same correction, and lined up with our DFT code's band edges by the middle of the clean cell's gap.", "r²SCAN": {"+2/+1": 0.74, "+1/0": 1.4, "+1/−1": 1.15, "0/−1": 0.89, "−1/−2": 1.6, "−2/−3": 2.45, "−3/−4": 2.97}}, "run_times": ["r²SCAN relaxation in our DFT code, 40 runs (279 to 280 atoms): 40 to 861 s each on 16 vCPUs (AMD EPYC, Intel Xeon, Intel Xeon 6975P-C).", "search of the defect's forms with the learned potential PET-MAD, 2 runs (279 atoms): 465 to 520 s each on 16 vCPUs (AMD EPYC).", "r²SCAN single point with a search for lower states in our DFT code, 9 runs (279 to 280 atoms): 90 to 1,285 s each on 16 vCPUs (AMD EPYC, Intel Xeon).", "r²SCAN rough single points on the proposed forms in our DFT code, 6 runs (279 atoms): 22 to 426 s each on 16 vCPUs (AMD EPYC, Intel Xeon).", "relaxations with a learned potential, and not DFT, 14 runs (279 atoms): 7 to 22 s each on one shared H100.", "HSE06 relaxation in our DFT code, 11 runs (279 to 280 atoms): 263 to 1,838 s each on 16 vCPUs (AMD EPYC, Intel Xeon, Intel Xeon 6975P-C).", "HSE06 single point with a search for lower states in our DFT code (280 atoms): 31 s on one H200.", "HSE06 single point with a search for lower states in our DFT code, 19 runs (279 atoms): 32 to 116 s each on one H100.", "HISS single point with a search for lower states in our DFT code, 7 runs (279 atoms): 48 to 178 s each on one H100.", "HISS single point with a search for lower states in our DFT code (280 atoms): 70 s on one H200.", "TASK single point with a search for lower states in our DFT code, 7 runs (279 atoms): 12 to 35 s each on one H100.", "TASK single point with a search for lower states in our DFT code (280 atoms): 89 s on 16 vCPUs (AMD EPYC).", "r²SCAN relaxation in our DFT code (280 atoms): 15 s on one H100.", "HSE06 relaxation in our DFT code (560 atoms): 70 s on one H200.", "HSE06 relaxation in our DFT code, 7 runs (559 atoms): 36 to 126 s each on one H100."]}